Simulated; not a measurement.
{"formula": "YAg2BiSe4", "space_group": "P2/m", "property": "relaxed structure and formation energy", "method": {"name": "r²SCAN", "program": "dft", "known_error": "On compounds other than oxides and halides in our tests, it missed measured formation enthalpies by 0.06 eV per atom and volumes by 1.6% on average. Its competing phases and elements may have used any of our builds. Put on one zero, their energies agreed within 0.13 meV per atom in nine of ten, but about one magnetic run in fifty ended in another state."}, "notes": ["A learned potential took the relaxation's first steps, and DFT finished it. No distortion of lower symmetry was looked for, except any that an order of spins or orbitals brings, so the crystal may be unstable against one.", "The values with spin–orbit coupling rest on a further run, with no atom moved. All the others leave it out. In our tests on four compounds of Pb, formation energies lay 0.12 eV per atom below measured enthalpies on average without the coupling, and 0.03 below with it.", "The hull is built from a list of measured and predicted phases of these elements, in the same method. Most of those were relaxed by a learned potential and then loosely by DFT, which in a few left the potential's cell as it was.", "In our tests the cohesive energies of 22 transition metals missed by 0.4 eV per atom on average, and a compound carries its elements' errors in proportion.", "Without spin–orbit coupling, which lowers free atoms of Tl, Pb, Bi and Po, the cohesive energy is too high.", "A label such as Ag1 counts that element's sites, in the structure's order.", "Our list of phases has no other structure of this formula, so none was compared.", "r²SCAN puts Cu's and Ag's filled d levels too high, so such a compound's gap is typically 0.6 to 1.1 eV too narrow, and can close.", "With spin–orbit coupling a gap in r²SCAN is usually too narrow, so it needn't be nearer the real one than the gap without."], "caution": "Some of these results are doubtful; see the notes after them.", "values": {"formation_energy_eV_per_atom": -0.853, "energy_above_hull_meV_per_atom": 25, "cohesive_energy_eV_per_atom": 3.63, "band_gap_eV": 0.66, "gap_is_direct": false, "least_direct_gap_eV": 1.16, "density_g_per_cm3": 7.02, "volume_Å3_per_atom": 24.52, "magnetic_order": "none", "formation_energy_with_spin_orbit_eV_per_atom": -0.817, "band_gap_with_spin_orbit_eV": 0.45, "least_direct_gap_with_spin_orbit_eV": 0.94, "dimensions_of_bonding": 3, "is_polar": false, "nearest_neighbours_Å": {"Ag–Se": 2.86, "Y–Se": 2.89, "Bi–Se": 2.94}, "neighbours": {"Ag1": "6 Se (4 at 2.86 and 2 at 2.90 Å) [AgSe₆ octahedron, angles 87 to 93°]", "Ag2": "6 Se (4 at 2.92 and 2 at 2.93 Å) [AgSe₆ octahedron]", "Y": "6 Se (4 at 2.89 and 2 at 2.90 Å) [YSe₆ octahedron]", "Bi": "6 Se (2 at 2.94 and 4 at 2.95 Å) [BiSe₆ octahedron]", "Se1": "2 Y at 2.89 Å, 3 Ag (1 at 2.90 and 2 at 2.92 Å) and 1 Bi at 2.94 Å", "Se2": "3 Ag (2 at 2.86 and 1 at 2.93 Å), 1 Y at 2.90 Å and 2 Bi at 2.95 Å"}, "lowest_mixture_of_other_formulas": [{"formula": "AgBiSe2", "space_group": "R-3m", "share_of_atoms": 0.5, "formation_energy_eV_per_atom": -0.322, "structure_is_from": "the Materials Project"}, {"formula": "YAgSe2", "space_group": "P-42_1m", "share_of_atoms": 0.5, "formation_energy_eV_per_atom": -1.434, "structure_is_by_analogy": true}], "energy_above_that_mixture_meV_per_atom": 25}, "structure": {"cell": {"a": 6.96, "b": 4.157, "c": 7.239, "beta": 110.48}, "sites": [["Ag", "1a", 0, 0, 0], ["Ag", "1f", 0, 0.5, 0.5], ["Y", "1e", 0.5, 0.5, 0], ["Bi", "1g", 0.5, 0, 0.5], ["Se", "2m", 0.2512, 0, 0.7543], ["Se", "2n", 0.2436, 0.5, 0.2412]], "relaxed_in": "r²SCAN", "before_relaxation": {"source": "a calculated one from the Alexandria database", "space_group": "P2/m", "cell": {"a": 6.984, "b": 4.185, "c": 7.282, "beta": 110.47}, "sites": [["Ag", "1a", 0, 0, 0], ["Ag", "1f", 0, 0.5, 0.5], ["Y", "1e", 0.5, 0.5, 0], ["Bi", "1g", 0.5, 0, 0.5], ["Se", "2m", 0.2509, 0, 0.7546], ["Se", "2n", 0.2424, 0.5, 0.2412]]}}, "notes_on_the_results": {"notes": ["With a gap as narrow as this crystal's, r²SCAN can put the wrong valley lowest, as it does in Ge.", "Through its 6 Se, Ag1 shares edges with 6 Ag, 4 Y and 2 Bi, and corners with 6 Bi. Through its 6 Se, Ag2 shares edges with 6 Ag, 2 Y and 4 Bi, and corners with 6 Y. Through its 6 Se, Y shares edges with 6 Ag, 2 Y and 4 Bi, and corners with 6 Ag. Through its 6 Se, Bi shares edges with 6 Ag, 4 Y and 2 Bi, and corners with 6 Ag.", "The formation energy is relative to fcc Ag, hcp Y (ferromagnetic in r²SCAN, unlike the real metal; the moments lower that metal by about 40 meV per Y atom), rhombohedral Bi and trigonal Se.", "No moments survive from a start with parallel spins.", "The band gap is indirect, from the zone-boundary point k = (0, 0.5, 0) to the zone-boundary point k = (0, 0, 0.5). The least direct gap lies at the zone-boundary point k = (0, 0, 0.5). Here k is in the reciprocal axes of the conventional cell."]}, "run_times": {"relaxation_and_ground_state": ["The learned potential PET-MAD, first guess at the structure, which DFT may not use (8 atoms): 19 s on 4 vCPUs (AMD EPYC).", "r²SCAN single point, 4 runs (8 atoms): from 10 s (54 k-points) to 20 s (256 k-points) on 4 vCPUs (AMD EPYC), summing to 61 s.", "r²SCAN relaxation (8 atoms, 96 k-points, 4 steps): 23 s on 16 vCPUs (Intel Xeon).", "r²SCAN single point with band energies (8 atoms, 120 k-points, bands at 209 k-points): 12 s on 16 vCPUs (AMD EPYC).", "r²SCAN single point with band energies, 2 runs (8 atoms, 120 k-points): 13 s (bands at 11 k-points) and 14 s (bands at 34 k-points) on 4 vCPUs (AMD EPYC).", "r²SCAN+SOC single point with band energies, 2 runs (8 atoms, 54 k-points): 11 s (bands at 12 k-points) and 12 s (with a search for the band edges over many further k-points) on 16 vCPUs (AMD EPYC).", "Together these used 23 vCPU-minutes."]}}